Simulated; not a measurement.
{"material": "amorphous SiO₂/largely crystalline HfO₂ with an oxide layer of 75% Th and 25% Mg", "family": "dipole layers between amorphous silica and largely crystalline hafnia", "design": {"dopant": "Th", "codopant": "Mg", "share": 25}, "added_cations_1e14_per_cm2": {"Mg": 1.81, "Th": 5.44}, "method": "Learned potentials made this structure. NEP89 quenched the two films, and PET-MAD relaxed them, and then, with every mass set to 25 u, melted the middle of the stack at 5000 K, held it at 3200 K for 4.5 ps, cooled it to 1400 K in 9 ps and then to 100 K, and relaxed it. r²SCAN at 500 eV (PAW, Γ point, dipole correction) then relaxed it for up to 12 steps, towards 0.12 eV/Å. Atoms tagged 0 stayed where the potentials put them, and those tagged 2 moved as one body. The undoped stacks' and crystalline oxides' values were calculated beforehand in the DFT code, with the same PAW files. A threshold shift is the vacuum step of a blank, which is the same stack with a layer of HfO₂, less this stack's.", "check_against_measurements": "This method missed its check: for six elements, differences between mean shifts were 0.32 V off, where 0.25 was allowed and predicting no change gives 0.44. That supports a large change's direction, and not its size. The other quantities are unchecked. No measured shift was compared for Th.", "limits": "There is no silicon channel, gate metal or fixed charge, and the layer was put at the interface by hand. The potentials have no explicit long-range electrostatics. PET-MAD's energies favour large dipoles more than r²SCAN's do, so it probably exaggerates differences between layers. The slab's free faces can set its gap. The melt's height is fixed by an assumed volume for each oxide, which the added thickness mostly repeats.", "note": "This is one small glass. Its step scatters from glass to glass by 0.6 to 1.2 V, depending on the layer, so only the mean of many is a prediction. A state's shares are as the DFT code divides it among the atoms, and another division would give other shares.", "zero_of_the_shifts": "The blank only adds HfO₂ to HfO₂, which should shift nothing, yet its vacuum step lies 0.26 ± 0.05 V from that of the stack with no layer, for an unknown cause. So the zero of these shifts is unsure by about that much, and those from the blank were mostly more negative than the measured ones.", "threshold_shift_of_all_cells_V": {"mean": -0.426, "standard_error": 0.066, "cells": 126, "mean_from_the_stack_with_no_layer": -0.151}, "r2SCAN": {"vacuum_step_hafnia_less_silica_eV": -0.352, "slab_gap_eV": 4.287, "highest_filled_state_shares": {"O": 0.95, "Si": 0.0, "Hf": 0.05, "Mg": 0.0, "Th": 0.0}, "lowest_empty_state_shares": {"O": 0.64, "Si": 0.24, "Hf": 0.04, "Mg": 0.01, "Th": 0.08}, "threshold_shift_V": -1.207, "largest_force_left_eV_per_angstrom": 0.532, "dopants": {"Mg": {"effective_coordination_number": 4.15, "oxygen_bond_angstrom": 2.012, "share_of_its_oxygens_on_Si": 0.22, "share_of_its_oxygens_on_Hf": 0.67}, "Th": {"effective_coordination_number": 5.89, "oxygen_bond_angstrom": 2.347, "share_of_its_oxygens_on_Si": 0.38, "share_of_its_oxygens_on_Hf": 0.66}}, "Si_O_Si_bridges": 42, "oxygens_on_one_Si": 12, "O_O_bonds": 0}, "structure_from_the_learned_potentials": {"cell_angstrom": [10.5, 10.5, 29.0], "elements": "O O Si O O O O Si Si O O Si O O O Si O O Si Si Si O O Si O O O Si O O Si Si O O O O O Si Si O O O Si Si O O Si O O Si O O O O O O O O O Si O Si Si O O O O Si Si O O Si O Hf O Hf O Hf Hf O O Hf Hf O O O O Hf O O O O O O O Hf O Hf O Hf O Hf O O Hf O O Hf O O O Hf O Hf O O O O O Hf O O O Hf O O O O Hf Hf O Hf Hf Hf O O O Hf O O O O O Hf O O O Mg O O O O O O Th O Th Th Th O O Mg Th Th O O", "tags": "0111010001010011100100100000110011000100101011101110101000011010111101111122111211212222112221121111121221112222222211111211121212211212222112221111111111111111111111", "positions_angstrom": [[2.293, 9.936, 6.999], [9.307, 1.449, 12.14], [6.278, 3.711, 14.246], [2.924, 5.035, 10.807], [10.026, 10.475, 7.204], [0.725, 5.991, 12.376], [7.614, 9.796, 5.896], [3.198, 8.731, 6.405], [0.568, 2.601, 8.472], [4.757, 0.553, 15.488], [9.346, 1.275, 5.108], [2.247, 0.028, 13.24], [1.461, 1.271, 8.48], [9.196, 4.045, 5.239], [3.891, 2.692, 9.965], [6.147, 6.662, 9.508], [5.081, 2.67, 13.945], [6.15, 9.936, 8.051], [1.002, 10.329, 7.899], [5.352, 1.955, 9.989], [3.392, 6.002, 7.281], [3.493, 7.612, 7.558], [2.516, 5.714, 14.6], [0.441, 7.893, 5.605], [5.853, 1.203, 6.09], [0.282, 7.858, 7.246], [1.754, 5.787, 7.348], [6.083, 5.442, 6.547], [7.9, 10.297, 10.163], [5.376, 0.347, 10.346], [0.398, 6.431, 8.057], [9.341, 2.633, 6.028], [6.872, 5.551, 10.457], [2.893, 1.502, 13.684], [2.081, 8.043, 5.333], [0.166, 2.857, 6.93], [4.703, 9.292, 5.923], [3.076, 4.024, 9.5], [6.062, 10.117, 6.435], [10.09, 9.16, 5.024], [7.407, 0.421, 13.649], [6.029, 2.026, 8.55], [3.551, 6.55, 11.06], [9.2, 10.286, 5.799], [1.111, 9.417, 9.25], [1.571, 3.74, 9.026], [1.606, 9.103, 10.738], [9.614, 5.577, 7.461], [0.727, 3.148, 11.83], [4.025, 1.825, 14.88], [9.89, 2.45, 9.584], [6.267, 6.156, 7.99], [6.594, 8.181, 9.871], [4.55, 5.86, 6.08], [2.12, 10.367, 11.594], [10.116, 6.56, 5.093], [7.469, 5.895, 5.774], [5.995, 3.833, 6.551], [8.076, 2.392, 7.008], [6.488, 9.819, 9.602], [0.772, 0.046, 13.871], [9.087, 5.544, 5.884], [9.818, 2.672, 11.21], [3.85, 4.76, 8.251], [0.24, 8.504, 11.435], [2.578, 7.813, 10.832], [4.599, 6.682, 9.872], [10.379, 6.857, 11.296], [6.465, 2.39, 7.033], [6.3, 2.876, 10.937], [0.179, 6.512, 9.686], [7.157, 4.191, 11.299], [6.428, 4.975, 20.24], [8.297, 5.668, 19.754], [4.651, 0.553, 21.967], [8.143, 1.815, 23.546], [9.97, 9.991, 20.289], [1.166, 5.542, 19.808], [6.034, 6.614, 13.471], [6.389, 2.966, 23.975], [2.893, 4.44, 20.304], [7.937, 0.909, 19.896], [9.889, 4.4, 22.444], [9.903, 4.537, 20.323], [4.65, 5.803, 21.962], [9.896, 0.524, 23.92], [1.139, 0.558, 21.962], [4.645, 7.062, 23.543], [5.217, 7.146, 18.656], [7.626, 3.178, 14.868], [9.898, 8.216, 23.973], [8.146, 8.531, 22.16], [4.648, 8.53, 22.154], [6.457, 9.852, 20.416], [10.291, 6.91, 19.39], [4.644, 1.815, 23.546], [2.729, 9.866, 20.307], [4.521, 5.606, 19.786], [8.935, 8.951, 14.371], [6.367, 8.884, 18.672], [2.75, 6.904, 19.582], [1.14, 1.815, 23.545], [3.047, 1.815, 19.422], [1.14, 3.282, 22.153], [1.142, 7.066, 23.54], [6.607, 8.423, 12.933], [6.358, 1.861, 19.56], [2.883, 3.168, 17.98], [6.399, 0.524, 23.918], [4.643, 3.277, 22.151], [2.892, 5.773, 23.905], [9.896, 9.652, 22.446], [8.139, 5.808, 21.963], [2.891, 4.396, 22.441], [8.14, 3.281, 22.155], [1.134, 5.806, 21.96], [0.918, 8.019, 14.735], [6.766, 8.274, 16.756], [4.463, 4.566, 18.053], [10.335, 9.718, 15.491], [7.871, 7.56, 19.264], [2.893, 8.213, 23.971], [4.605, 9.828, 18.417], [2.99, 8.641, 18.589], [9.78, 8.296, 16.789], [6.394, 5.773, 23.919], [8.056, 10.073, 18.336], [6.393, 8.214, 23.976], [2.923, 7.634, 14.852], [6.398, 9.648, 22.449], [8.151, 0.557, 21.964], [1.261, 0.648, 19.652], [9.632, 8.67, 18.714], [6.392, 4.4, 22.446], [8.133, 4.983, 17.835], [9.89, 2.967, 23.973], [2.893, 0.524, 23.913], [8.145, 7.063, 23.547], [2.892, 2.964, 23.971], [1.212, 1.798, 17.758], [1.134, 9.592, 18.317], [1.145, 8.532, 22.149], [9.889, 5.774, 23.915], [2.896, 9.648, 22.446], [9.573, 1.126, 15.823], [5.54, 4.945, 14.993], [6.602, 4.581, 12.808], [8.739, 1.797, 14.092], [7.638, 6.422, 14.812], [3.283, 2.754, 15.984], [8.939, 6.988, 12.05], [5.054, 7.485, 14.955], [8.724, 3.903, 11.385], [0.036, 4.32, 14.746], [6.311, 6.006, 16.826], [9.516, 1.965, 19.15], [9.91, 2.921, 17.267], [8.557, 9.639, 12.153], [9.805, 6.526, 14.409], [1.252, 4.396, 18.092], [3.213, 9.351, 13.768], [4.706, 0.8, 19.95], [6.314, 9.584, 14.972], [1.834, 4.094, 13.443], [2.944, 8.022, 16.726], [4.23, 6.521, 12.504]]}, "structure_after_r2SCAN": {"cell_angstrom": [10.5, 10.5, 29.0], "elements": "O O Si O O O O Si Si O O Si O O O Si O O Si Si Si O O Si O O O Si O O Si Si O O O O O Si Si O O O Si Si O O Si O O Si O O O O O O O O O Si O Si Si O O O O Si Si O O Si O Hf O Hf O Hf Hf O O Hf Hf O O O O Hf O O O O O O O Hf O Hf O Hf O Hf O O Hf O O Hf O O O Hf O Hf O O O O O Hf O O O Hf O O O O Hf Hf O Hf Hf Hf O O O Hf O O O O O Hf O O O Mg O O O O O O Th O Th Th Th O O Mg Th Th O O", "tags": "0111010001010011100100100000110011000100101011101110101000011010111101111122111211212222112221121111121221112222222211111211121212211212222112221111111111111111111111", "positions_angstrom": [[2.293, 9.936, 6.999], [9.306, 1.438, 12.102], [6.463, 3.816, 14.232], [2.919, 5.056, 10.787], [10.026, 10.475, 7.204], [0.654, 6.037, 12.339], [7.614, 9.796, 5.896], [3.198, 8.731, 6.405], [0.568, 2.601, 8.472], [4.494, 0.942, 15.487], [9.346, 1.275, 5.108], [2.483, 0.243, 13.058], [1.461, 1.271, 8.48], [9.196, 4.045, 5.239], [3.886, 2.694, 9.951], [6.137, 6.694, 9.498], [5.307, 2.782, 13.841], [6.15, 9.936, 8.051], [1.002, 10.329, 7.899], [5.349, 1.964, 9.99], [3.392, 6.002, 7.281], [3.493, 7.612, 7.558], [2.124, 5.967, 14.653], [0.441, 7.893, 5.605], [5.853, 1.203, 6.09], [0.282, 7.858, 7.246], [1.754, 5.787, 7.348], [6.083, 5.442, 6.547], [7.919, 10.364, 10.07], [5.372, 0.358, 10.349], [0.398, 6.431, 8.057], [9.341, 2.633, 6.028], [6.827, 5.57, 10.454], [3.198, 1.728, 13.23], [2.081, 8.043, 5.333], [0.166, 2.857, 6.93], [4.703, 9.292, 5.923], [3.067, 4.024, 9.5], [6.062, 10.117, 6.435], [10.09, 9.16, 5.024], [7.278, 0.453, 13.516], [6.029, 2.026, 8.55], [3.532, 6.569, 11.069], [9.2, 10.286, 5.799], [1.112, 9.389, 9.216], [1.564, 3.746, 9.022], [1.571, 9.11, 10.72], [9.614, 5.577, 7.461], [0.713, 3.154, 11.797], [4.028, 2.165, 14.62], [9.888, 2.396, 9.555], [6.267, 6.156, 7.99], [6.611, 8.202, 9.829], [4.55, 5.86, 6.08], [2.046, 10.437, 11.504], [10.116, 6.56, 5.093], [7.469, 5.895, 5.774], [5.995, 3.833, 6.551], [8.076, 2.392, 7.008], [6.502, 9.849, 9.594], [1.222, 0.463, 14.016], [9.087, 5.544, 5.884], [9.821, 2.651, 11.174], [3.85, 4.76, 8.251], [0.202, 8.514, 11.386], [2.57, 7.846, 10.865], [4.594, 6.728, 9.894], [10.295, 6.878, 11.262], [6.465, 2.39, 7.033], [6.284, 2.908, 10.931], [0.17, 6.517, 9.667], [7.186, 4.201, 11.243], [6.394, 5.43, 19.71], [8.334, 5.997, 19.342], [4.656, 0.919, 21.493], [8.148, 2.181, 23.072], [10.003, 10.227, 19.824], [1.128, 5.937, 19.366], [6.214, 6.674, 13.294], [6.394, 3.332, 23.5], [2.856, 4.837, 19.824], [8.053, 1.226, 19.44], [9.894, 4.766, 21.969], [9.913, 4.836, 19.865], [4.655, 6.168, 21.487], [9.9, 0.89, 23.446], [1.144, 0.924, 21.488], [4.65, 7.428, 23.069], [5.05, 7.7, 18.304], [7.772, 3.2, 14.872], [9.903, 8.581, 23.498], [8.151, 8.897, 21.685], [4.652, 8.895, 21.68], [6.551, 10.211, 19.965], [10.131, 7.286, 19.246], [4.648, 2.181, 23.072], [2.588, 10.203, 19.766], [4.45, 6.049, 19.34], [9.299, 9.213, 14.147], [6.35, 9.327, 18.213], [2.641, 7.305, 19.083], [1.145, 2.181, 23.07], [3.023, 2.244, 18.989], [1.144, 3.648, 21.679], [1.147, 7.432, 23.065], [6.535, 8.496, 12.696], [6.51, 2.214, 19.0], [2.814, 3.619, 17.564], [6.404, 0.89, 23.443], [4.647, 3.642, 21.677], [2.897, 6.139, 23.431], [9.9, 10.018, 21.972], [8.143, 6.174, 21.488], [2.896, 4.762, 21.966], [8.145, 3.647, 21.681], [1.139, 6.172, 21.485], [1.144, 8.372, 14.288], [6.657, 8.758, 16.293], [4.434, 5.008, 17.626], [10.677, 9.986, 15.415], [7.768, 7.77, 18.511], [2.898, 8.579, 23.497], [4.624, 10.315, 18.04], [3.062, 9.046, 18.138], [10.0, 8.196, 16.43], [6.398, 6.139, 23.445], [8.146, 10.362, 17.895], [6.398, 8.58, 23.502], [3.009, 7.711, 14.48], [6.403, 10.014, 21.974], [8.156, 0.923, 21.49], [1.173, 1.088, 19.071], [9.612, 8.94, 18.278], [6.396, 4.766, 21.971], [8.295, 5.232, 17.431], [9.895, 3.332, 23.498], [2.898, 0.889, 23.439], [8.149, 7.428, 23.073], [2.896, 3.33, 23.497], [1.278, 2.249, 17.23], [1.022, 10.019, 17.622], [1.15, 8.898, 21.675], [9.894, 6.14, 23.441], [2.901, 10.014, 21.972], [9.67, 1.241, 15.628], [5.726, 5.042, 14.942], [6.793, 4.624, 12.779], [8.663, 1.701, 14.012], [7.744, 6.655, 14.653], [3.151, 3.265, 15.427], [8.834, 7.036, 11.925], [5.111, 7.487, 14.741], [8.744, 3.9, 11.233], [-0.03, 4.366, 14.782], [6.418, 6.412, 16.6], [9.785, 2.156, 18.813], [9.842, 3.298, 16.786], [8.505, 9.615, 12.101], [10.016, 6.85, 14.528], [1.199, 4.844, 17.641], [3.532, 9.554, 13.455], [4.762, 1.32, 19.471], [5.758, 9.829, 14.563], [1.733, 4.202, 13.426], [3.054, 8.516, 16.232], [4.156, 6.528, 12.548]]}, "run_times": ["melt and quench of 2 cells with the learned potential PET-MAD, 64 runs (166 atoms): 3,061 to 6,061 s each on 4 vCPUs (AMD EPYC, Intel Xeon).", "r²SCAN relaxation, 127 runs (166 atoms): 162 to 914 s each on 16 vCPUs (AMD EPYC, Intel Xeon).", "HSE06 single point, 4 runs (166 atoms): 492 to 948 s each on 16 vCPUs (AMD EPYC, Intel Xeon)."]}